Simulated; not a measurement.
{"material": "amorphous SiO₂/largely crystalline HfO₂ with an oxide layer of 75% V and 25% Ti", "family": "dipole layers between amorphous silica and largely crystalline hafnia", "design": {"dopant": "V", "codopant": "Ti", "share": 25}, "added_cations_1e14_per_cm2": {"Ti": 1.81, "V": 5.44}, "method": "Learned potentials made this structure. NEP89 quenched the two films, and PET-MAD relaxed them, and then, with every mass set to 25 u, melted the middle of the stack at 5000 K, held it at 3200 K for 4.5 ps, cooled it to 1400 K in 9 ps and then to 100 K, and relaxed it. r²SCAN at 500 eV (PAW, Γ point, dipole correction) then relaxed it for up to 12 steps, towards 0.12 eV/Å. Atoms tagged 0 stayed where the potentials put them, and those tagged 2 moved as one body. The undoped stacks' and crystalline oxides' values were calculated beforehand in the DFT code, with the same PAW files. A threshold shift is the vacuum step of a blank, which is the same stack with a layer of HfO₂, less this stack's.", "check_against_measurements": "This method missed its check: for six elements, differences between mean shifts were 0.32 V off, where 0.25 was allowed and predicting no change gives 0.44. That supports a large change's direction, and not its size. The other quantities are unchecked. Measured with Ti alone, in other stacks: about +0.25 V for 1 nm of its oxide (Maeng et al., Applied Physics Letters 96, 082905, 2010). No measured shift was compared for V.", "limits": "There is no silicon channel, gate metal or fixed charge, and the layer was put at the interface by hand. The potentials have no explicit long-range electrostatics. PET-MAD's energies favour large dipoles more than r²SCAN's do, so it probably exaggerates differences between layers. The slab's free faces can set its gap. The melt's height is fixed by an assumed volume for each oxide, which the added thickness mostly repeats.", "note": "This is one small glass. Its step scatters from glass to glass by 0.6 to 1.2 V, depending on the layer, so only the mean of many is a prediction. A state's shares are as the DFT code divides it among the atoms, and another division would give other shares.", "zero_of_the_shifts": "The blank only adds HfO₂ to HfO₂, which should shift nothing, yet its vacuum step lies 0.26 ± 0.05 V from that of the stack with no layer, for an unknown cause. So the zero of these shifts is unsure by about that much, and those from the blank were mostly more negative than the measured ones. This layer's mean shift is negative from the blank and positive from the stack with no layer, so the calculation doesn't show which way it moves a threshold.", "threshold_shift_of_all_cells_V": {"mean": -0.222, "standard_error": 0.061, "cells": 125, "mean_from_the_stack_with_no_layer": 0.061}, "r2SCAN": {"vacuum_step_hafnia_less_silica_eV": -1.791, "slab_gap_eV": 1.994, "highest_filled_state_shares": {"O": 0.93, "Si": 0.03, "Hf": 0.0, "V": 0.02, "Ti": 0.01}, "lowest_empty_state_shares": {"O": 0.26, "Si": 0.0, "Hf": 0.05, "V": 0.69, "Ti": 0.0}, "threshold_shift_V": 0.168, "largest_force_left_eV_per_angstrom": 0.062, "dopants": {"Ti": {"effective_coordination_number": 4.31, "oxygen_bond_angstrom": 1.872, "share_of_its_oxygens_on_Si": 0.0, "share_of_its_oxygens_on_Hf": 0.6}, "V": {"effective_coordination_number": 3.89, "oxygen_bond_angstrom": 1.722, "share_of_its_oxygens_on_Si": 0.24, "share_of_its_oxygens_on_Hf": 0.48}}, "Si_O_Si_bridges": 44, "oxygens_on_one_Si": 8, "O_O_bonds": 0}, "structure_from_the_learned_potentials": {"cell_angstrom": [10.5, 10.5, 30.0], "elements": "O Si O Si O O O Si Si Si Si O O O O O O O Si O O O O O O O O Si Si O O O Si Si Si Si O O O O O Si O Si Si O O Si O O O Si Si Si O O Si O O O O O O O O O O Si Si O O Si O O O O Hf O Hf O Hf O O O O O O O Hf O O O O Hf O Hf Hf Hf Hf Hf O O O O O O O O Hf Hf O O O O O O O O Hf Hf O O Hf O Hf O O Hf O Hf O Hf O O Hf O Hf O Hf Hf O Hf O O O O O O O O O O V O V O V V O O O O O O O Ti Ti O V V O", "tags": "111000110111011110001100110111010010110011110001111000000001000001000001122112111111121221121221221122221211112111222112122222222112112122121122111111111111111111111111111", "positions_angstrom": [[0.061, 7.293, 14.419], [5.37, 10.432, 12.735], [9.163, 2.067, 12.883], [8.991, 2.382, 6.538], [5.299, 9.043, 7.437], [9.316, 6.219, 5.452], [1.038, 2.174, 17.198], [8.172, 1.034, 12.073], [4.609, 7.704, 8.02], [0.774, 5.745, 10.519], [3.169, 2.161, 12.278], [5.602, 9.273, 11.604], [9.418, 9.768, 7.799], [8.904, 2.994, 17.171], [7.092, 5.382, 9.889], [1.428, 7.236, 10.261], [4.463, 4.965, 9.729], [3.86, 3.095, 8.325], [1.38, 1.75, 6.897], [6.755, 5.609, 5.444], [2.888, 1.934, 10.684], [4.676, 7.741, 9.638], [10.026, 8.776, 5.451], [5.055, 3.831, 6.186], [6.197, 2.88, 9.508], [8.137, 1.453, 10.503], [8.08, 2.36, 7.892], [4.701, 7.946, 11.251], [9.923, 6.397, 13.171], [9.095, 7.459, 12.219], [10.437, 7.407, 7.65], [5.939, 4.143, 11.778], [5.292, 5.45, 6.118], [2.692, 6.386, 6.469], [2.59, 0.79, 9.579], [8.342, 5.941, 9.078], [5.102, 6.622, 12.105], [9.807, 5.615, 9.784], [0.071, 2.704, 6.81], [8.96, 0.892, 5.834], [1.868, 4.65, 9.935], [1.816, 8.625, 11.058], [0.479, 5.638, 12.141], [9.711, 8.86, 11.729], [9.948, 10.167, 6.301], [8.339, 5.241, 7.637], [8.464, 3.611, 5.619], [7.281, 1.728, 9.148], [6.167, 9.53, 16.567], [8.833, 10.076, 12.251], [6.684, 0.896, 12.717], [4.161, 2.634, 6.803], [5.199, 0.071, 7.952], [8.218, 5.172, 6.018], [0.951, 0.298, 6.299], [2.693, 2.35, 6.132], [10.4, 7.28, 6.019], [2.547, 5.174, 7.562], [3.906, 0.121, 8.93], [9.912, 8.94, 10.121], [8.208, 7.57, 8.919], [5.4, 6.366, 7.485], [3.919, 6.022, 5.435], [6.625, 0.3, 8.66], [1.715, 1.569, 8.46], [1.855, 9.965, 10.14], [4.995, 1.237, 6.826], [9.597, 8.398, 8.649], [3.162, 4.442, 8.89], [3.12, 7.67, 7.363], [1.366, 6.71, 5.617], [5.904, 4.329, 10.186], [0.142, 0.815, 14.903], [1.804, 9.647, 24.561], [1.805, 6.15, 24.565], [4.09, 1.894, 15.95], [4.204, 4.252, 20.445], [1.802, 2.647, 24.561], [0.634, 4.232, 16.75], [7.738, 4.037, 19.478], [1.499, 2.359, 19.266], [8.613, 7.855, 16.686], [7.859, 1.382, 19.31], [5.478, 5.878, 20.904], [0.227, 9.544, 20.878], [4.209, 4.4, 22.552], [4.729, 4.942, 18.684], [9.459, 4.405, 22.55], [2.955, 7.898, 24.137], [3.187, 8.346, 19.381], [6.132, 7.926, 18.782], [9.462, 7.897, 22.552], [2.667, 4.049, 16.78], [2.951, 0.898, 24.134], [6.73, 0.9, 22.748], [0.201, 7.465, 16.371], [0.369, 9.648, 23.032], [5.62, 6.149, 23.036], [1.435, 9.397, 19.081], [9.564, 7.763, 20.432], [9.456, 0.904, 22.549], [1.484, 4.4, 22.747], [9.495, 9.652, 24.5], [9.493, 2.652, 24.501], [0.297, 3.475, 14.814], [9.497, 6.149, 24.507], [8.315, 6.305, 20.021], [0.213, 6.114, 20.944], [9.323, 0.643, 20.41], [6.486, 5.837, 19.05], [6.734, 4.401, 22.746], [5.238, 9.761, 20.867], [5.375, 2.686, 20.877], [2.516, 3.228, 20.731], [4.205, 0.899, 22.551], [7.056, 6.149, 24.564], [4.246, 9.65, 24.509], [1.057, 9.521, 17.012], [4.251, 1.105, 20.275], [8.201, 0.9, 24.133], [0.148, 0.635, 18.887], [4.246, 6.147, 24.505], [8.205, 7.898, 24.136], [1.489, 7.899, 22.746], [2.952, 4.397, 24.136], [7.053, 2.651, 24.563], [6.736, 7.898, 22.747], [5.616, 2.65, 23.035], [7.055, 9.648, 24.562], [7.752, 9.249, 17.718], [6.165, 5.123, 14.129], [5.617, 9.648, 23.036], [3.643, 2.406, 18.713], [4.905, 4.449, 16.09], [0.366, 2.65, 23.032], [7.021, 5.49, 17.186], [8.203, 4.4, 24.135], [1.48, 0.899, 22.745], [9.595, 4.553, 20.344], [0.368, 6.15, 23.036], [2.373, 0.529, 20.022], [7.86, 6.03, 15.521], [4.211, 7.905, 22.554], [4.243, 2.649, 24.504], [3.228, 8.363, 11.76], [8.861, 5.426, 13.877], [6.114, 2.61, 17.587], [9.715, 5.66, 16.482], [0.19, 7.85, 18.76], [0.417, 4.181, 18.833], [8.389, 9.351, 19.722], [4.325, 7.467, 16.071], [5.492, 8.512, 15.373], [3.761, 3.544, 12.771], [4.988, 5.052, 13.006], [3.536, 5.626, 14.146], [4.288, 3.078, 16.969], [4.811, 8.91, 19.405], [10.307, 2.539, 20.749], [5.05, 9.602, 14.109], [4.715, 10.347, 18.578], [4.066, 0.856, 12.628], [1.627, 1.972, 12.913], [1.703, 6.21, 16.54], [6.768, 7.601, 14.798], [3.525, 5.661, 15.885], [0.088, 0.629, 16.776], [8.864, 0.148, 16.943], [7.645, 2.762, 18.227], [0.176, 2.131, 13.828], [0.75, 8.939, 12.243]]}, "structure_after_r2SCAN": {"cell_angstrom": [10.5, 10.5, 30.0], "elements": "O Si O Si O O O Si Si Si Si O O O O O O O Si O O O O O O O O Si Si O O O Si Si Si Si O O O O O Si O Si Si O O Si O O O Si Si Si O O Si O O O O O O O O O O Si Si O O Si O O O O Hf O Hf O Hf O O O O O O O Hf O O O O Hf O Hf Hf Hf Hf Hf O O O O O O O O Hf Hf O O O O O O O O Hf Hf O O Hf O Hf O O Hf O Hf O Hf O O Hf O Hf O Hf Hf O Hf O O O O O O O O O O V O V O V V O O O O O O O Ti Ti O V V O", "tags": "111000110111011110001100110111010010110011110001111000000001000001000001122112111111121221121221221122221211112111222112122222222112112122121122111111111111111111111111111", "positions_angstrom": [[0.032, 7.016, 14.371], [5.403, 10.302, 12.734], [9.217, 1.871, 12.843], [8.991, 2.382, 6.538], [5.299, 9.043, 7.437], [9.316, 6.219, 5.452], [1.082, 1.701, 17.087], [8.168, 0.895, 12.037], [4.609, 7.704, 8.02], [0.782, 5.694, 10.482], [3.238, 2.044, 12.239], [5.641, 9.168, 11.584], [9.418, 9.768, 7.799], [8.91, 2.488, 16.987], [7.09, 5.373, 9.882], [1.459, 7.182, 10.277], [4.463, 4.946, 9.742], [3.86, 3.095, 8.325], [1.38, 1.75, 6.897], [6.755, 5.609, 5.444], [2.955, 1.904, 10.65], [4.652, 7.7, 9.633], [10.026, 8.776, 5.451], [5.055, 3.831, 6.186], [6.202, 2.86, 9.498], [8.136, 1.393, 10.495], [8.08, 2.36, 7.892], [4.684, 7.884, 11.243], [9.899, 6.193, 13.09], [9.114, 7.311, 12.167], [10.437, 7.407, 7.65], [5.97, 4.095, 11.754], [5.292, 5.45, 6.118], [2.692, 6.386, 6.469], [2.584, 0.767, 9.567], [8.342, 5.941, 9.078], [5.038, 6.542, 12.095], [9.81, 5.609, 9.76], [0.071, 2.704, 6.81], [8.96, 0.892, 5.834], [1.864, 4.597, 9.909], [1.813, 8.591, 11.056], [0.495, 5.49, 12.087], [9.711, 8.732, 11.717], [9.948, 10.167, 6.301], [8.339, 5.241, 7.637], [8.464, 3.611, 5.619], [7.289, 1.714, 9.142], [6.204, 9.225, 16.521], [8.768, 9.914, 12.2], [6.701, 0.79, 12.729], [4.161, 2.634, 6.803], [5.199, 0.071, 7.952], [8.218, 5.172, 6.018], [0.951, 0.298, 6.299], [2.693, 2.35, 6.132], [10.4, 7.28, 6.019], [2.547, 5.174, 7.562], [3.906, 0.121, 8.93], [9.964, 8.873, 10.121], [8.208, 7.57, 8.919], [5.4, 6.366, 7.485], [3.919, 6.022, 5.435], [6.625, 0.3, 8.66], [1.715, 1.569, 8.46], [1.849, 9.951, 10.157], [4.995, 1.237, 6.826], [9.597, 8.398, 8.649], [3.162, 4.442, 8.89], [3.12, 7.67, 7.363], [1.366, 6.71, 5.617], [5.912, 4.309, 10.163], [0.298, 0.475, 14.715], [1.786, 8.991, 24.379], [1.787, 5.493, 24.383], [3.978, 1.438, 15.879], [4.222, 3.587, 20.238], [1.784, 1.991, 24.379], [0.676, 3.823, 16.694], [7.734, 3.366, 19.303], [1.493, 1.754, 19.151], [8.611, 7.459, 16.666], [7.895, 0.605, 18.898], [5.48, 5.208, 20.723], [0.222, 8.937, 20.696], [4.191, 3.744, 22.37], [4.785, 4.325, 18.48], [9.441, 3.749, 22.368], [2.937, 7.242, 23.955], [3.199, 7.742, 19.148], [6.129, 7.401, 18.627], [9.444, 7.241, 22.37], [2.688, 3.667, 16.721], [2.933, 0.242, 23.952], [6.712, 0.244, 22.566], [0.209, 7.041, 16.319], [0.351, 8.991, 22.85], [5.602, 5.493, 22.854], [1.465, 8.801, 18.898], [9.564, 7.132, 20.247], [9.438, 0.248, 22.367], [1.466, 3.744, 22.565], [9.477, 8.995, 24.318], [9.475, 1.996, 24.319], [0.346, 3.159, 14.762], [9.479, 5.493, 24.325], [8.319, 5.663, 19.844], [0.192, 5.483, 20.774], [9.329, 0.013, 20.214], [6.48, 5.313, 18.866], [6.716, 3.744, 22.564], [5.18, 9.146, 20.713], [5.432, 2.059, 20.692], [2.658, 2.296, 20.732], [4.187, 0.243, 22.369], [7.038, 5.493, 24.382], [4.228, 8.994, 24.327], [1.157, 9.0, 16.861], [4.177, 0.542, 20.187], [8.183, 0.244, 23.951], [0.142, 0.054, 18.698], [4.228, 5.491, 24.323], [8.187, 7.242, 23.954], [1.471, 7.242, 22.563], [2.934, 3.741, 23.953], [7.035, 1.995, 24.38], [6.718, 7.242, 22.565], [5.598, 1.994, 22.853], [7.037, 8.992, 24.38], [7.814, 8.98, 17.606], [6.137, 5.034, 14.102], [5.599, 8.992, 22.854], [3.627, 1.985, 18.61], [4.853, 3.984, 15.861], [0.348, 1.994, 22.85], [7.04, 5.03, 17.013], [8.185, 3.744, 23.953], [1.462, 0.242, 22.563], [9.554, 3.93, 20.196], [0.35, 5.494, 22.854], [2.348, -0.097, 19.785], [7.888, 5.755, 15.436], [4.193, 7.249, 22.372], [4.225, 1.993, 24.322], [3.23, 8.356, 11.76], [8.833, 5.189, 13.743], [6.138, 2.107, 17.317], [9.74, 5.232, 16.393], [0.211, 7.259, 18.6], [0.463, 3.615, 18.769], [8.392, 8.732, 19.604], [4.428, 7.128, 15.995], [5.528, 8.248, 15.289], [3.819, 3.417, 12.755], [4.98, 4.95, 12.964], [3.479, 5.461, 14.083], [4.276, 2.656, 16.838], [4.798, 8.378, 19.201], [10.301, 1.908, 20.59], [5.088, 9.42, 14.082], [4.688, 9.861, 18.449], [4.106, 0.73, 12.6], [1.69, 1.813, 12.826], [1.732, 5.804, 16.459], [6.844, 7.409, 14.721], [3.554, 5.316, 15.803], [0.226, 0.132, 16.563], [9.02, -0.348, 16.604], [7.654, 2.163, 18.0], [0.245, 1.856, 13.734], [0.739, 8.864, 12.251]]}, "run_times": ["melt and quench of 2 cells with the learned potential PET-MAD, 64 runs (171 atoms): 2,806 to 5,474 s each on 4 vCPUs (AMD EPYC, Intel Xeon).", "r²SCAN relaxation, 127 runs (171 atoms): 115 to 875 s each on 16 vCPUs (AMD EPYC, Intel Xeon).", "HSE06 single point, 4 runs (171 atoms): 516 to 1,240 s each on 16 vCPUs (AMD EPYC, Intel Xeon)."]}